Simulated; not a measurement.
{"material": "amorphous Hf₂Y₂O₇ on Ga₂AsSb", "family": "amorphous insulators on silicon, germanium and other cubic channels", "design": {"channel": "Ga2AsSb", "host": "Y", "guest": "Hf", "share": 0.5, "nitrogen": 0}, "what": "one cell of amorphous Hf₂Y₂O₇", "formula": "Hf18Y18O63", "method": "Quenched from the melt with the learned potential PET-MAD, which also gave the vibrations, and relaxed with its cell in r²SCAN (our DFT code). The gap with vibrations is from one snapshot, so its difference from the gap at rest is noisy. A gap is at Γ. It passes over one filled level for every 20 anions, and up to as many empty ones that are spread over fewer than ten atoms. The optical permittivity is from r²SCAN in VASP.", "check_against_measurements": {"summary": "This method failed its check, against internal photoemission from one group on 12 channels and photoemission from seven groups on silicon. Between channels, a change in the insulator's conduction edge over the channel's valence edge was 0.68 eV off (root mean square), where 0.5 was allowed and predicting no change gives 0.70. A change of insulator was 0.69 eV off for electrons, against 0.64, and 0.87 for holes, against 0.92. Without silica, both were about twice as far off as predicting no change. Against internal photoemission, the conduction edges of insulators other than silica lay 0.5 eV too low on silicon, on average, and 0.5 eV too high on germanium. Barriers for holes were 0.7 eV too high on average, and Al₂O₃'s and HfO₂'s on silicon 0.9 to 2.3 eV too high. Nine of the alloy channels weren't compared, SiGe among them. The channel's gap, which the barrier for electrons subtracts, is unchecked, as are the density, the permittivity and the bonds.", "properties": {}}, "caveats": ["By our own rule, a cell is partly crystallised if its cations' strongest Bragg peak is over half a perfect crystal's. Glassy ones have 0.15 to 0.4 of it, and some lie between.", "The hybrid's gaps of these glasses can miss those of real films by about 2 eV either way. Silica's is 9.9 eV against a measured 8.9 (Afanas'ev and Stesmans, 2000)."], "quench_ps": 13.8, "partly_crystallised": false, "density_g_cm3": 6.857, "optical_permittivity_zz": 3.782, "gap_ev": {"r2scan": 4.388, "hse06": 5.415, "dielectric_dependent_pbe0": 6.292, "dielectric_dependent_pbe0_with_vibrations": 5.993}, "cations": {"Hf": {"anions_around": 5.889, "median_bond_angstrom": 2.092}, "Y": {"anions_around": 6.722, "median_bond_angstrom": 2.315}}, "largest_force_left_ev_angstrom": 0.045, "structure_from_learned_potential": {"lattice_angstrom": [[11.266, 0.0, 0.0], [0.0, 11.266, 0.0], [0.0, 0.0, 11.266]], "sites_fractional": [["Hf", 0.8827, 0.7945, 0.1032], ["Hf", 0.3867, 0.6517, 0.7908], ["Hf", 0.6348, 0.3268, 0.4241], ["Y", 0.403, 0.8917, 0.5097], ["Y", 0.1952, 0.1338, 0.7274], ["O", 0.1016, 0.0164, 0.2157], ["O", 0.8476, 0.6716, 0.4087], ["Hf", 0.9654, 0.6009, 0.2965], ["O", 0.2341, 0.027, 0.9507], ["O", 0.2617, 0.6223, 0.668], ["O", 0.2066, 0.353, 0.7299], ["O", 0.0904, 0.8165, 0.805], ["O", 0.2401, 0.656, 0.9004], ["Hf", 0.0976, 0.3465, 0.547], ["O", 0.7659, 0.1241, 0.7096], ["O", 0.5178, 0.0314, 0.1137], ["O", 0.2223, 0.7957, 0.0977], ["O", 0.5508, 0.7091, 0.8767], ["Y", 0.2175, 0.3051, 0.0633], ["O", 0.4485, 0.5117, 0.5375], ["Y", 0.4176, 0.0998, 0.9473], ["O", 0.9891, 0.9066, 0.011], ["Hf", 0.2155, 0.8513, 0.9322], ["O", 0.3232, 0.9894, 0.3479], ["Y", 0.3666, 0.3576, 0.6259], ["O", 0.5357, 0.4898, 0.0887], ["Y", 0.9002, 0.9162, 0.8282], ["Y", 0.027, 0.0994, 0.0518], ["O", 0.9751, 0.8121, 0.2662], ["O", 0.3744, 0.8457, 0.8472], ["O", 0.9881, 0.6471, 0.1153], ["O", 0.708, 0.7076, 0.1847], ["O", 0.093, 0.2489, 0.1912], ["O", 0.8829, 0.1349, 0.2008], ["O", 0.1452, 0.6286, 0.293], ["Y", 0.1836, 0.8441, 0.283], ["Y", 0.2964, 0.5943, 0.4229], ["O", 0.5719, 0.0328, 0.8612], ["O", 0.8423, 0.7296, 0.943], ["O", 0.4284, 0.2901, 0.0123], ["Y", 0.882, 0.5634, 0.5627], ["O", 0.831, 0.9743, 0.4399], ["O", 0.9876, 0.5542, 0.8504], ["O", 0.3074, 0.4384, 0.177], ["Hf", 0.7144, 0.6661, 0.8412], ["Hf", 0.4586, 0.3481, 0.1868], ["Y", 0.5656, 0.1444, 0.6839], ["O", 0.8963, 0.3352, 0.9053], ["Hf", 0.103, 0.6411, 0.7479], ["O", 0.2303, 0.2073, 0.5476], ["O", 0.6266, 0.3036, 0.7893], ["Hf", 0.7737, 0.2216, 0.8613], ["O", 0.113, 0.2191, 0.9125], ["O", 0.4507, 0.4857, 0.8106], ["O", 0.2546, 0.9591, 0.6335], ["O", 0.5814, 0.6919, 0.4022], ["O", 0.7117, 0.5078, 0.9237], ["Y", 0.1919, 0.1433, 0.3506], ["Y", 0.9278, 0.3042, 0.2954], ["Y", 0.8922, 0.1222, 0.5648], ["O", 0.3864, 0.1787, 0.7646], ["O", 0.7917, 0.9278, 0.1935], ["O", 0.0344, 0.4804, 0.6562], ["O", 0.7255, 0.845, 0.7794], ["O", 0.0165, 0.7177, 0.6099], ["Hf", 0.5627, 0.4018, 0.926], ["Y", 0.8938, 0.5055, 0.0135], ["Hf", 0.939, 0.9875, 0.3025], ["O", 0.8794, 0.4676, 0.2066], ["O", 0.5577, 0.9486, 0.3741], ["O", 0.076, 0.9641, 0.4325], ["O", 0.9884, 0.4606, 0.4212], ["O", 0.5508, 0.4489, 0.3112], ["O", 0.7288, 0.6243, 0.6724], ["O", 0.0027, 0.9934, 0.6754], ["O", 0.7868, 0.2454, 0.4312], ["O", 0.1149, 0.4475, 0.9988], ["O", 0.5836, 0.2166, 0.2692], ["Hf", 0.5893, 0.6051, 0.5525], ["Hf", 0.1089, 0.8769, 0.5822], ["Hf", 0.5493, 0.8766, 0.7809], ["Y", 0.7172, 0.8287, 0.3558], ["O", 0.839, 0.0774, 0.9513], ["O", 0.7024, 0.47, 0.5061], ["O", 0.2391, 0.4247, 0.48], ["O", 0.2434, 0.7808, 0.4665], ["O", 0.3949, 0.6617, 0.2468], ["O", 0.3483, 0.205, 0.2353], ["Hf", 0.4718, 0.0666, 0.2755], ["Hf", 0.5593, 0.6109, 0.2264], ["O", 0.6732, 0.2579, 0.0093], ["Hf", 0.0542, 0.3735, 0.8226], ["O", 0.5306, 0.9652, 0.631], ["Y", 0.7107, 0.0976, 0.1119], ["Y", 0.2101, 0.5984, 0.1033], ["O", 0.0254, 0.2138, 0.4361], ["O", 0.4878, 0.7332, 0.6498], ["O", 0.0059, 0.2477, 0.6834], ["O", 0.5184, 0.2549, 0.5308]]}, "structure_after_r2scan": {"lattice_angstrom": [[11.134, 0.219, -0.098], [0.219, 11.459, 0.001], [-0.098, 0.001, 11.054]], "sites_fractional": [["Hf", 0.9561, 0.7989, 0.0845], ["Hf", 0.3926, 0.6467, 0.7978], ["Hf", 0.6099, 0.348, 0.4484], ["Y", 0.4228, 0.8808, 0.5069], ["Y", 0.2125, 0.1142, 0.7213], ["O", 0.0958, 0.0103, 0.1991], ["O", 0.842, 0.6729, 0.4067], ["Hf", 0.9751, 0.6013, 0.3062], ["O", 0.2467, 0.0192, 0.9281], ["O", 0.267, 0.5955, 0.67], ["O", 0.191, 0.3127, 0.7137], ["O", 0.1055, 0.8174, 0.7698], ["O", 0.2329, 0.6593, 0.8975], ["Hf", 0.1068, 0.342, 0.5409], ["O", 0.7685, 0.1003, 0.7103], ["O", 0.528, 0.0436, 0.1274], ["O", 0.1658, 0.7978, 0.0859], ["O", 0.5671, 0.6879, 0.8635], ["Y", 0.211, 0.3144, 0.0706], ["O", 0.4702, 0.4945, 0.5568], ["Y", 0.4159, 0.1075, 0.9634], ["O", 0.0092, 0.9174, 0.9606], ["Hf", 0.2058, 0.8534, 0.9192], ["O", 0.3293, 0.9886, 0.3417], ["Y", 0.3764, 0.3611, 0.6625], ["O", 0.5351, 0.4881, 0.0951], ["Y", 0.8928, 0.95, 0.7966], ["Y", 0.0212, 0.1119, 0.0449], ["O", 0.99, 0.8017, 0.2697], ["O", 0.381, 0.8254, 0.8629], ["O", 0.0187, 0.6285, 0.121], ["O", 0.6499, 0.7283, 0.1904], ["O", 0.0768, 0.2529, 0.1848], ["O", 0.8691, 0.1305, 0.1969], ["O", 0.1561, 0.6242, 0.3135], ["Y", 0.1992, 0.8384, 0.2837], ["Y", 0.2928, 0.5895, 0.4594], ["O", 0.5704, 0.0194, 0.8846], ["O", 0.8346, 0.7054, 0.0031], ["O", 0.429, 0.2967, 0.0172], ["Y", 0.8834, 0.5671, 0.5743], ["O", 0.83, 0.9783, 0.4301], ["O", 0.9309, 0.6049, 0.8102], ["O", 0.2966, 0.4439, 0.1823], ["Hf", 0.7478, 0.6637, 0.8476], ["Hf", 0.4528, 0.3553, 0.1938], ["Y", 0.5681, 0.1292, 0.6941], ["O", 0.9114, 0.3299, 0.9393], ["Hf", 0.1013, 0.6354, 0.7458], ["O", 0.2179, 0.1866, 0.5324], ["O", 0.6328, 0.304, 0.7775], ["Hf", 0.7944, 0.2388, 0.8366], ["O", 0.1288, 0.2164, 0.9142], ["O", 0.4429, 0.4753, 0.8248], ["O", 0.2711, 0.9493, 0.6324], ["O", 0.5499, 0.7077, 0.4095], ["O", 0.721, 0.499, 0.9176], ["Y", 0.1828, 0.1336, 0.3423], ["Y", 0.9041, 0.3052, 0.2927], ["Y", 0.8786, 0.1315, 0.5496], ["O", 0.3934, 0.1786, 0.7742], ["O", 0.823, 0.9119, 0.1603], ["O", 0.048, 0.4737, 0.6689], ["O", 0.7366, 0.8433, 0.8149], ["O", 0.0397, 0.7055, 0.5872], ["Hf", 0.5762, 0.398, 0.9342], ["Y", 0.9025, 0.5086, 0.0218], ["Hf", 0.9384, 0.9798, 0.2933], ["O", 0.8785, 0.4776, 0.2119], ["O", 0.5674, 0.9601, 0.3835], ["O", 0.085, 0.9595, 0.4214], ["O", 0.993, 0.4612, 0.4286], ["O", 0.5231, 0.4671, 0.3258], ["O", 0.729, 0.657, 0.6635], ["O", 0.0188, 0.0128, 0.6587], ["O", 0.7664, 0.2593, 0.4353], ["O", 0.112, 0.4578, 0.9647], ["O", 0.5567, 0.2393, 0.2994], ["Hf", 0.5908, 0.6132, 0.5559], ["Hf", 0.1232, 0.8727, 0.5786], ["Hf", 0.5523, 0.8637, 0.8006], ["Y", 0.7118, 0.8224, 0.3419], ["O", 0.8527, 0.0909, 0.9312], ["O", 0.7098, 0.4806, 0.5135], ["O", 0.2507, 0.4125, 0.4903], ["O", 0.2562, 0.7814, 0.4708], ["O", 0.3655, 0.6944, 0.2144], ["O", 0.3348, 0.2032, 0.2182], ["Hf", 0.4749, 0.0801, 0.2881], ["Hf", 0.5278, 0.6239, 0.2257], ["O", 0.6796, 0.2526, 0.9986], ["Hf", 0.0504, 0.3562, 0.8227], ["O", 0.5396, 0.9499, 0.6468], ["Y", 0.7158, 0.0747, 0.0741], ["Y", 0.2148, 0.6056, 0.1049], ["O", 0.0131, 0.2186, 0.4332], ["O", 0.4724, 0.7273, 0.6511], ["O", 0.9308, 0.2703, 0.707], ["O", 0.5107, 0.2529, 0.5529]]}, "run_times": ["r²SCAN and HSE06 on the channel's crystal in our DFT code (8 atoms): 91 s on 16 vCPUs (AMD EPYC).", "melt, quench and vibrations of the glass with PET-MAD, 6 runs (99 atoms): 831 to 927 s each on 4 vCPUs (Intel Xeon).", "r²SCAN relaxation of the glass in our DFT code, 6 runs (99 atoms): 112 to 301 s each on 16 vCPUs (AMD EPYC, Intel Xeon).", "levels of the glass in our DFT code, once with HSE06 and twice with dielectric-dependent PBE0, 6 runs (99 atoms): 342 to 863 s each on 16 vCPUs (AMD EPYC, Intel Xeon).", "melt and quench of the insulator on the channel with PET-MAD, 10 runs (232 atoms): 831 to 1,155 s each on 16 vCPUs (Intel Xeon).", "r²SCAN relaxation of the stack in our DFT code, 10 runs (232 atoms): 315 to 903 s each on 16 vCPUs (AMD EPYC, Intel Xeon)."]}